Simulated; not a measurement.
{"series": "About 3 foreign atoms per nm² between two crystals of C54 TiSi2(001)", "what_changes": "their element", "about": "These values are gathered from the members' own records, and the series may have further members that aren't given here. A pair of members is compared in the methods that have both. The methods disagree on it if two put it in opposite orders, each by more than any stated margin, and it's otherwise too close to tell if one is within that margin. Signs are counted likewise. A percentage is null where the mean size is within the margin. Agreement between methods doesn't show that they're right.", "quantities": [{"quantity": "the specific resistance at 300 K, in fΩ m²", "methods_and_checks": ["Landauer transmission at zero bias between perfect leads, by plane-wave DFT, with every method on one structure. The value is 1/G − (1/G₁ + 1/G₂)/2, where G₁ and G₂ are the ballistic conductances of the two leads alone. A join with foreign atoms is in the lowest form that was found with the conductors' faces free to rearrange, and not as a process would leave it. Leads of one conductor are aligned or twinned, so their clean join has no ordinary grain boundary and little or no resistance, whereas two conductors' has its own. Its values can differ twofold between nearly tied forms, or between repeats. This method missed its lab check. On sharp joins of 27 pairs of elemental metals, the main method differed from the resistances measured in cold, mostly sputtered multilayers by a factor of 1.8 on average, with 16 too high, and several off by over threefold. A magnet counted by a quarter of the sum of its two spins' resistances. Without the 4 pairs that mix most in those samples the mean factor was 1.6. Where two pairs' measurements differ by over 75%, it ordered them rightly 83% of the time. Through a layer of h-BN it was many orders of magnitude under the one measurement, whose transferred sheet may not have been in clean contact. We found no usable measurement for a conducting liner, a residue or a compound's join."], "members": [{"member": "C", "note": "It has 3.4 per nm². From the bottom up, the repeat's layers of atoms around the C are 6 Si + 3 Ti / 6 Si + 3 Ti / 1 C / 1 C / 6 Si + 3 Ti / 6 Si + 3 Ti, with 2.2, 0.9, 0.5, 0.9 and 2.2 Å between their mean heights. The plane there that the fewest bonds between the leads' atoms cross has 71% as many as in the lower crystal, counting a bond as fading from 2.62 to 2.93 Å. Other forms, in r²SCAN: 1.44 (0.05 J/m² higher) and 2.49 (0.10 J/m² higher).", "r²SCAN": 1.42, "PBEsol": 1.44, "LAK": 1.39}, {"member": "Cl", "note": "It has 3.4 per nm². From the bottom up, the repeat's layers of atoms around the Cl are 6 Si + 3 Ti / 5 Si + 2 Ti + 1 Cl / 5 Si + 3 Ti + 1 Cl / 6 Si + 3 Ti, with 2.2, 2.2 and 2.2 Å between their mean heights. The plane there that the fewest bonds between the leads' atoms cross has 72% as many as in the lower crystal, counting a bond as fading from 2.62 to 2.93 Å. Other forms, in r²SCAN: 2.16 (0.08 J/m² higher) and 2.05 (0.14 J/m² higher).", "r²SCAN": 2.04, "PBEsol": 2.05, "LAK": 2.02}, {"member": "F", "note": "It has 3.4 per nm². From the bottom up, the repeat's layers of atoms around the F are 6 Si + 3 Ti / 6 Si + 3 Ti / 4 Si + 2 F + 2 Ti (over 0.6 Å) / 6 Si + 3 Ti / 6 Si + 3 Ti, with 2.1, 2.1, 2.2 and 2.1 Å between their mean heights. The plane there that the fewest bonds between the leads' atoms cross has 65% as many as in the lower crystal, counting a bond as fading from 2.62 to 2.93 Å. Other forms, in r²SCAN: 2.26 (0.02 J/m² higher) and 2.01 (0.04 J/m² higher).", "r²SCAN": 2.0, "PBEsol": 1.99, "LAK": 1.97}, {"member": "N", "note": "It has 3.4 per nm². From the bottom up, the repeat's layers of atoms around the N are 6 Si + 3 Ti / 6 Si + 3 Ti + 1 N (over 0.7 Å) / 6 Si + 3 Ti + 1 N (over 0.7 Å) / 6 Si + 3 Ti, with 2.2, 2.3 and 2.2 Å between their mean heights. The plane there that the fewest bonds between the leads' atoms cross has 69% as many as in the lower crystal, counting a bond as fading from 2.62 to 2.93 Å. Other forms, in r²SCAN: 1.53 (0.01 J/m² higher) and 1.36 (0.02 J/m² higher).", "r²SCAN": 1.23, "PBEsol": 1.22, "LAK": 1.2}, {"member": "O", "note": "It has 3.4 per nm². From the bottom up, the repeat's layers of atoms around the O are 6 Si + 3 Ti / 6 Si + 3 Ti + 1 O (over 0.8 Å) / 6 Si + 3 Ti + 1 O / 6 Si + 3 Ti / 6 Si + 3 Ti, with 2.2, 2.2, 2.1 and 2.1 Å between their mean heights. The plane there that the fewest bonds between the leads' atoms cross has 84% as many as in the lower crystal, counting a bond as fading from 2.62 to 2.93 Å. Other forms, in r²SCAN: 1.33 (0.01 J/m² higher) and 1.14 (0.04 J/m² higher).", "r²SCAN": 1.21, "PBEsol": 1.23, "LAK": 1.19}], "agreement": {"margin": 0.02, "all methods": {"on_each_member's_sign": {"agree": 5, "disagree": 0}, "on_each_pair's_order": {"agree": 9, "disagree": 0, "too_close_to_tell": 1}}, "PBEsol against r²SCAN": {"on_each_member's_sign": {"agree": 5, "disagree": 0}, "on_each_pair's_order": {"agree": 9, "disagree": 0, "too_close_to_tell": 1}, "mean_difference": 0.006, "mean_absolute_difference_as_percent_of_the_mean_size": 0.9, "mean_absolute_difference_in_changes_between_members_as_percent_of_their_mean_size": 3.7}, "LAK against r²SCAN": {"on_each_member's_sign": {"agree": 5, "disagree": 0}, "on_each_pair's_order": {"agree": 9, "disagree": 0, "too_close_to_tell": 1}, "mean_difference": -0.026, "mean_absolute_difference_as_percent_of_the_mean_size": 1.6, "mean_absolute_difference_in_changes_between_members_as_percent_of_their_mean_size": 1.2}}}, {"quantity": "the least work of separation that was found, with the foreign atoms free to take either face, in J/m²", "methods_and_checks": ["Plane-wave DFT, at 0 K, with the other methods as single points. A join with foreign atoms is in the lowest form that was found with the conductors' faces free to rearrange, and not as a process would leave it. Leads of one conductor are aligned or twinned, so their clean join has no ordinary grain boundary and little or no resistance, whereas two conductors' has its own. Its values can differ twofold between nearly tied forms, or between repeats. The work of separation is the least that was found for a cut at the join, with the foreign atoms free to take any place on either face, so a fast crack may need more. The leads' atoms only relax after each such move, though that can rebuild a face. None comes from or goes to the bulk on parting, so the faces keep any vacancies of the join. Works of adhesion missed our lab check, on 12 similar pairs, nearly all with Cu. Clean cells at 0 K differed from the measurements, most of which were made hot, by 99% of their size on average (10 too high)."], "members": [{"member": "C", "note": "It has 3.4 per nm². From the bottom up, the repeat's layers of atoms around the C are 6 Si + 3 Ti / 6 Si + 3 Ti / 1 C / 1 C / 6 Si + 3 Ti / 6 Si + 3 Ti, with 2.2, 0.9, 0.5, 0.9 and 2.2 Å between their mean heights. The plane there that the fewest bonds between the leads' atoms cross has 71% as many as in the lower crystal, counting a bond as fading from 2.62 to 2.93 Å.", "r²SCAN": 2.85, "PBEsol": 3.23, "RPBE": 2.41}, {"member": "Cl", "note": "It has 3.4 per nm². From the bottom up, the repeat's layers of atoms around the Cl are 6 Si + 3 Ti / 5 Si + 2 Ti + 1 Cl / 5 Si + 3 Ti + 1 Cl / 6 Si + 3 Ti, with 2.2, 2.2 and 2.2 Å between their mean heights. The plane there that the fewest bonds between the leads' atoms cross has 72% as many as in the lower crystal, counting a bond as fading from 2.62 to 2.93 Å. On parting, 6 Si of the leads moved by over 1 Å (up to 3.4), and the work includes whatever that rebuilding gains.", "r²SCAN": 1.88, "PBEsol": 2.43, "RPBE": 1.49}, {"member": "F", "note": "It has 3.4 per nm². From the bottom up, the repeat's layers of atoms around the F are 6 Si + 3 Ti / 6 Si + 3 Ti / 4 Si + 2 F + 2 Ti (over 0.6 Å) / 6 Si + 3 Ti / 6 Si + 3 Ti, with 2.1, 2.1, 2.2 and 2.1 Å between their mean heights. The plane there that the fewest bonds between the leads' atoms cross has 65% as many as in the lower crystal, counting a bond as fading from 2.62 to 2.93 Å. On parting, 7 Si of the leads moved by over 1 Å (up to 3.2), and the work includes whatever that rebuilding gains.", "r²SCAN": 1.96, "PBEsol": 2.39, "RPBE": 1.51}, {"member": "N", "note": "It has 3.4 per nm². From the bottom up, the repeat's layers of atoms around the N are 6 Si + 3 Ti / 6 Si + 3 Ti + 1 N (over 0.7 Å) / 6 Si + 3 Ti + 1 N (over 0.7 Å) / 6 Si + 3 Ti, with 2.2, 2.3 and 2.2 Å between their mean heights. The plane there that the fewest bonds between the leads' atoms cross has 69% as many as in the lower crystal, counting a bond as fading from 2.62 to 2.93 Å.", "r²SCAN": 2.86, "PBEsol": 3.15, "RPBE": 2.38}, {"member": "O", "note": "It has 3.4 per nm². From the bottom up, the repeat's layers of atoms around the O are 6 Si + 3 Ti / 6 Si + 3 Ti + 1 O (over 0.8 Å) / 6 Si + 3 Ti + 1 O / 6 Si + 3 Ti / 6 Si + 3 Ti, with 2.2, 2.2, 2.1 and 2.1 Å between their mean heights. The plane there that the fewest bonds between the leads' atoms cross has 84% as many as in the lower crystal, counting a bond as fading from 2.62 to 2.93 Å. On parting, 3 Si + 1 Ti of the leads moved by over 1 Å (up to 2.5), and the work includes whatever that rebuilding gains.", "r²SCAN": 2.51, "PBEsol": 2.99, "RPBE": 1.98}], "agreement": {"margin": 0.05, "all methods": {"on_each_member's_sign": {"agree": 5, "disagree": 0}, "on_each_pair's_order": {"agree": 8, "disagree": 0, "too_close_to_tell": 2}}, "PBEsol against r²SCAN": {"on_each_member's_sign": {"agree": 5, "disagree": 0}, "on_each_pair's_order": {"agree": 8, "disagree": 0, "too_close_to_tell": 2}, "mean_difference": 0.426, "mean_absolute_difference_as_percent_of_the_mean_size": 17.7, "mean_absolute_difference_in_changes_between_members_as_percent_of_their_mean_size": 21.8}, "RPBE against r²SCAN": {"on_each_member's_sign": {"agree": 5, "disagree": 0}, "on_each_pair's_order": {"agree": 8, "disagree": 0, "too_close_to_tell": 2}, "mean_difference": -0.458, "mean_absolute_difference_as_percent_of_the_mean_size": 19.0, "mean_absolute_difference_in_changes_between_members_as_percent_of_their_mean_size": 11.2}}}]}